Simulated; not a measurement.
{"series": "Ir(MeCp)(cod)* + O* → Ir(MeCp)* + cyclo[CH(O)CH2CH2CHCHCH2CH2CH]* (MeCp is methylcyclopentadienyl, C6H7) (cod is 1,5-cyclooctadiene, C8H12) on Ir(111)", "what_changes": "the layer that covers the face", "about": "These values are gathered from the members' own records, and the series may have further members that aren't given here. A pair of members is compared in the methods that have both. The methods disagree on it if two put it in opposite orders, each by more than any stated margin, and it's otherwise too close to tell if one is within that margin. Signs are counted likewise. A percentage is null where the mean size is within the margin. Agreement between methods doesn't show that they're right.", "quantities": [{"quantity": "the top above the reactants, in eV", "methods_and_checks": ["Plane-wave PAW DFT. rev-vdW-DF2 made the structures and vibrations, from starts that learned potentials proposed, and r²SCAN+rVV10, optB88-vdW and RPBE are single points on those structures. optB88-vdW is close kin to rev-vdW-DF2, so their agreement shows little. RPBE has no dispersion, so it binds large fragments too weakly, to the slab and to each other. A star marks what is adsorbed. Energies are electronic, with no zero-point energy unless they say so. PET-MAD ran with D3 dispersion. A covered cell keeps its whole layer, and no barrier to getting through that is counted. Against 15 barriers of small molecules on Ru, Rh, Ir and NiAl, derived from measurements (three are those of functionals that match molecular beams, one of them RPBE), the mean absolute error was 0.41 eV (46% of the mean size) in rev-vdW-DF2, 0.50 (55%) in r²SCAN+rVV10, 0.35 (39%) in optB88-vdW and 0.16 (18%) in RPBE. On average rev-vdW-DF2 put the 7 from the gas 0.56 eV (77%) too low, the 5 splittings on the surface 0.29 eV (31%) too low and the 3 recombinations 0.28 eV (22%) too high. In rev-vdW-DF2, 29 differences between them of over 0.2 eV (0.87 on average) were 58% off, and 86% had the right sign. So rev-vdW-DF2 missed our pass mark (0.2 eV and 25%, with differences under 50% off and 85% right in sign). RPBE met it. Trends between faces are barely tested. No measured case had a halogen, a precursor or a large ligand, or was on Mo or a silicide. That check is of clean faces. Among spectators only two values were checked, water's binding among O on Ru and CO's barrier to burning among O on Rh (with 0.44 of a layer, against the measured 0.5), and the mean absolute error was 0.18 eV (20% of the mean size) in rev-vdW-DF2, 0.33 (37%) in r²SCAN+rVV10, 0.18 (21%) in optB88-vdW and 0.27 (30%) in RPBE. These are too few for a pass."], "members": [{"member": "O*, 8 in the cell, or 5.0 a nm²", "note": "The reactants are still whole on both sides of this saddle, so it only changes how they're bound. Its own record lists doubts.", "rev-vdW-DF2": 2.32, "r²SCAN+rVV10": 2.44, "optB88-vdW": 2.16, "RPBE": 2.24}, {"member": "O*, 12 in the cell, or 7.4 a nm²", "note": "The reactants are still whole on both sides of this saddle, so it only changes how they're bound. Its own record lists doubts.", "rev-vdW-DF2": 2.48, "r²SCAN+rVV10": 2.39, "optB88-vdW": 2.37, "RPBE": 2.47}], "agreement": {"margin": 0.05, "all methods but RPBE": {"on_each_member's_sign": {"agree": 2, "disagree": 0}, "on_each_pair's_order": {"agree": 0, "disagree": 0, "too_close_to_tell": 1}}, "all methods": {"on_each_member's_sign": {"agree": 2, "disagree": 0}, "on_each_pair's_order": {"agree": 0, "disagree": 0, "too_close_to_tell": 1}}, "r²SCAN+rVV10 against rev-vdW-DF2": {"on_each_member's_sign": {"agree": 2, "disagree": 0}, "on_each_pair's_order": {"agree": 0, "disagree": 0, "too_close_to_tell": 1}, "mean_difference": 0.015, "mean_absolute_difference_as_percent_of_the_mean_size": 4.4, "mean_absolute_difference_in_changes_between_members_as_percent_of_their_mean_size": 131.2}, "optB88-vdW against rev-vdW-DF2": {"on_each_member's_sign": {"agree": 2, "disagree": 0}, "on_each_pair's_order": {"agree": 1, "disagree": 0}, "mean_difference": -0.135, "mean_absolute_difference_as_percent_of_the_mean_size": 5.6, "mean_absolute_difference_in_changes_between_members_as_percent_of_their_mean_size": 31.2}, "RPBE against rev-vdW-DF2": {"on_each_member's_sign": {"agree": 2, "disagree": 0}, "on_each_pair's_order": {"agree": 1, "disagree": 0}, "mean_difference": -0.045, "mean_absolute_difference_as_percent_of_the_mean_size": 1.9, "mean_absolute_difference_in_changes_between_members_as_percent_of_their_mean_size": 43.7}}}]}